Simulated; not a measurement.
{"formula": "Ca4Mn3TiO10", "space_group": "P1", "property": "orbital make-up of the electronic states", "method": {"name": "r²SCAN+U (U = 1.7 eV on Mn and 1.4 eV on Ti), with Löwdin's projections of the states", "program": "our DFT code", "known_error": "In our tests on eleven compounds of Cr to Ni, VASP's U, which acts on other orbitals than our DFT code's, gave the d states 1 to 9 points more of the valence edge, in one made the lowest empty state another band's, and moved the d states' centre up by up to 0.4 eV and the anion's p down by up to 0.6 in the five where those were compared, while another choice of orbitals often changes a share by 10 to 60% of itself."}, "notes": ["Our DFT code projects the states on free atoms' orbitals, made orthogonal by Löwdin's method, and our own script averages over energy, so counts and shares are approximate.", "A shell's centre is the mean energy of the middle 80% of its filled states, over all its element's atoms, and its marks are the means around their 10% and 90% points. Its count includes its share of the bonds, so a formally empty shell has one too.", "What a shell has below the lowest energy that is counted, as in the 2s bands of N, O and F, is left out, so its count can be short.", "Energies are from the Fermi level, and states are counted down to −12 eV. A shell may have gaps between its marks, so its centre is a mean and needn't be a level. Weight in a distant band can pull a mark far out, and the centre too.", "The U lowers the filled states of the shell that it acts on and raises the empty ones, so these figures depend on its size.", "Densities of states are of both spins, and are converged to about 5%, except beside narrow peaks and in dips. Those at the Fermi level are averaged over about 0.1 eV, so beside a steep edge they take in its tail.", "The rest of the states lies in shells that aren't named, such as most elements' outer s, or in no orbital, as between the atoms. Most metals' empty p shells aren't projected on, so their neighbours' counts and shares take in part of that weight.", "The empty d shell of Ca is projected on for the shares, and not for the counts.", "The d shell of Ca is wide enough to take in part of the neighbours' states, so its weight at the Fermi level can be too high.", "The remaining notes are on the crystal's structure and ground state.", "r²SCAN+U can choose the wrong magnetic order, or give one to a crystal that really has none."], "caution": "The crystal's structure or ground state is in some doubt; see the notes after the results.", "structure": {"cell": {"a": 7.69, "b": 7.69, "c": 7.881, "alpha": 91.25, "beta": 89.75, "gamma": 90.34}, "sites": [["Ca", "1a", 0, 0, 0], ["Ca", "1a", 0.0145, 0.4772, 0.9782], ["Ca", "1a", 0.0312, 0.4864, 0.5105], ["Ca", "1a", 0.0641, 0.9954, 0.5767], ["Ca", "1a", 0.5691, 0.9946, 0.56], ["Ca", "1a", 0.5796, 0.4888, 0.9696], ["Ca", "1a", 0.5747, 0.0076, -0.009], ["Ca", "1a", 0.572, 0.5024, 0.5346], ["Mn", "1a", 0.3059, 0.7494, 0.8021], ["Mn", "1a", 0.3133, 0.2499, 0.7975], ["Mn", "1a", 0.7933, 0.7435, 0.2705], ["Mn", "1a", 0.8072, 0.2442, 0.7492], ["Mn", "1a", 0.8074, 0.7393, 0.7741], ["Mn", "1a", 0.8077, 0.2416, 0.262], ["Ti", "1a", 0.2894, 0.2436, 0.2606], ["Ti", "1a", 0.3037, 0.807, 0.2921], ["O", "1a", 0.0574, 0.7703, 0.766], ["O", "1a", 0.0595, 0.2236, 0.7878], ["O", "1a", 0.0723, 0.2494, 0.1864], ["O", "1a", 0.0865, 0.75, 0.3719], ["O", "1a", 0.2894, 0.5035, 0.8452], ["O", "1a", 0.306, 0.8303, 0.0667], ["O", "1a", 0.3136, 0.0368, 0.3823], ["O", "1a", 0.3114, 0.4187, 0.4121], ["O", "1a", 0.3344, 0.9955, 0.7496], ["O", "1a", 0.4169, 0.2493, 0.069], ["O", "1a", 0.5149, 0.7464, 0.3726], ["O", "1a", 0.5555, 0.72, 0.7529], ["O", "1a", 0.5568, 0.2683, 0.72], ["O", "1a", 0.7859, 0.9869, 0.7772], ["O", "1a", 0.7789, 0.2742, 0.0152], ["O", "1a", 0.7695, 1.0002, 0.2172], ["O", "1a", 0.7908, 0.4862, 0.3268], ["O", "1a", 0.8079, 0.6999, 0.0224], ["O", "1a", 0.8486, 0.1934, 0.4959], ["O", "1a", 0.8291, 0.4978, 0.7243]], "relaxed_in": "r²SCAN+U (U = 1.7 eV on Mn and 1.4 eV on Ti)", "starting_structure": "a calculated one from the Materials Project"}, "values": {"filled_shells": {"Mn 3d": {"electrons_per_atom": 5.0, "centre_eV": -4.33, "lower_mark_eV": -6.4, "upper_mark_eV": -1.8}, "Ti 3d": {"electrons_per_atom": 2.1, "centre_eV": -5.3, "lower_mark_eV": -6.2, "upper_mark_eV": -3.5}, "O 2p": {"electrons_per_atom": 5.2, "centre_eV": -4.27, "lower_mark_eV": -6.2, "upper_mark_eV": -2.4}}, "states_at_the_fermi_level_per_eV_per_atom": 0.045, "mean_states_per_eV_per_atom_in_ranges_from_the_fermi_level": {"−1.5 to 0 eV": 0.07, "−0.3 to 0 eV": 0.03, "0 to 0.3 eV": 0.065, "0 to 1.5 eV": 0.05}, "shares_at_the_fermi_level_percent": {"Mn 3d": 52, "O 2p": 34, "Ca 3d": 1, "the rest": 12}, "states_at_the_fermi_level_per_eV_per_atom_of_its_element": {"Ca 3d": 0.003, "Mn 3d": 0.14, "Ti 3d": 0.003, "O 2p": 0.028}}, "ground_state": {"method": "r²SCAN+U", "program": "our DFT code", "energy_above_hull_meV_per_atom": 94, "magnetic_order": "ferrimagnetic", "kind_of_order_is_decided_in_this_method": false}, "notes_on_the_results": {"notes": ["Within 1.5 eV of the Fermi level the density of states, per eV and atom and averaged over about 0.1 eV, is highest (0.18) at −0.75 eV. It stays above half of that from −0.93 to −0.58 eV. Within 1.5 eV of the Fermi level it is lowest (0.024) at −1.15 eV.", "The remaining notes are on the crystal's structure and ground state.", "Started from a learned potential's guess instead, DFT relaxes the crystal into another form, with space group Pm and 12.93 Å³ per atom, which is 4 meV per atom lower.", "The electrons with a U may settle in several states, and this is the lowest that a search found in this cell.", "The crystal comes out as a metal with its U, which suits insulators: a U favours moments, and an order of charges or orbitals that would open a gap can be missed."]}, "run_times": {"this_property": ["Our DFT code, r²SCAN+U single point with density of states, 2 runs (36 atoms, 5×5×5 k-mesh, 9×9×9 k-mesh for the density of states, spin-polarised): 20 to 24 min each on 16 vCPUs (AMD EPYC).", "Of these, the runs added for the analysis of the shells (methods run: r²SCAN+U) used 5.2 vCPU-hours.", "Of these, the runs added for the analysis of the Fermi level (methods run: r²SCAN+U) used 6.5 vCPU-hours.", "A calculation may also rest on runs that weren't added for it."]}}